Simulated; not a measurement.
{"formula": "BaCaRh2N2", "space_group": "P-4m2", "property": "Bader charges", "method": {"name": "r²SCAN, with Bader's analysis of the density", "program": "our DFT code", "known_error": "In our tests on over 100 crystals, our DFT code's and VASP's mean charges of an element differed by 0.01 e in the median, and by about 0.3 e at most, in perchlorates, where our DFT code's match a calculation with all the electrons."}, "notes": ["A Bader charge is not an oxidation state: in a salt it's usually smaller, and in an alloy it also counts how the atoms share the space.", "Our own script averages the atoms' charges, and gives any maximum of the density on a bond between two like atoms of a non-metal or metalloid to those atoms.", "Electrons between the atoms, as in an electride, count as an atom's unless the density has a maximum there."], "structure": {"cell": {"a": 3.763, "c": 7.772}, "sites": [["Ba", "1a", 0, 0, 0], ["Ca", "1d", 0, 0, 0.5], ["Rh", "2f", 0.5, 0.5, 0.2862], ["N", "2g", 0, 0.5, 0.2829]], "relaxed_in": "r²SCAN", "starting_structure": "a calculated one from the Open Quantum Materials Database"}, "values": {"mean_charges_e": {"Ba": 1.33, "Ca": 1.46, "Rh": -0.11, "N": -1.29}, "mean_basin_volumes_Å3": {"Ba": 24.8, "Ca": 12.4, "Rh": 23.6, "N": 12.8}}, "ground_state": {"method": "r²SCAN", "program": "our DFT code", "energy_above_hull_meV_per_atom": 6, "magnetic_order": "none"}, "run_times": {"this_property": ["Our DFT code, r²SCAN single point with Bader charges (6 atoms, 784 k-points): 20 s on 4 vCPUs (AMD EPYC)."]}}